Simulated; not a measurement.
{"formula": "ThNI", "space_group": "P4/nmm", "property": "point defect", "of": {"defect": "I on N's site"}, "method": {"name": "HSE06 supercell at one k-point, with the atoms held where r²SCAN+rVV10 left them after a search in PBEsol, and corrected for its size", "program": "VASP 6.6.1, with our DFT code for the band gap and the permittivities, and pydefect 0.10.1 for the correction", "known_error": "This sort of defect wasn't checked systematically, but donors' levels deeper than 0.1 eV were 0.3 eV from measured ones on average, and anion vacancies' 0.5 eV."}, "notes": ["Charges from +2 to 0 were calculated, in a supercell of 48 atoms whose images lie 11.6 Å apart. There, at one k-point, VASP relaxed six defect structures with PBEsol, and then, with r²SCAN+rVV10, the best at each charge that the defect held. A relaxation stops, often at its first step in the second functional, once it is predicted to gain under 4 meV more in the first or 8 meV in the second, and that gain is counted. One that runs out of steps may have up to 50 meV left. The size correction (after Kumagai and Oba) uses a static permittivity of 7 to 22 by axis.", "Only the nearest neighbours are listed, so longer bonds may be left out.", "The remaining notes are on the crystal's structure and ground state.", "The gap in r²SCAN+rVV10 is typically 20 to 30% too narrow, by our tests.", "With spin–orbit coupling a gap in r²SCAN+rVV10 is usually too narrow, so it needn't be nearer the real one than the gap without."], "caution": "Some of these results are doubtful; see the notes after them.", "structure": {"origin_choice": 2, "cell": {"a": 4.108, "c": 9.267}, "sites": [["Th", "2c", 0.25, 0.25, 0.1227], ["N", "2a", 0.75, 0.25, 0], ["I", "2c", 0.25, 0.25, 0.6643]], "relaxed_in": "r²SCAN+rVV10", "starting_structure": "a calculated one from the Materials Project"}, "values": {"host_band_gap_eV": 3.71, "stable_charges": null, "transition_levels": [{"charges": "+2/+1", "above_valence_band_eV": 3.17, "below_conduction_band_eV": 0.55}, {"charges": "+1/0", "above_valence_band_eV": null, "below_conduction_band_eV": null}]}, "ground_state": {"method": "r²SCAN+rVV10", "program": "our DFT code", "energy_above_hull_meV_per_atom": 0, "magnetic_order": "none"}, "notes_on_the_results": {"notes": ["VASP then ran HSE06 on three of the defect's structures and on the perfect cell, with the atoms held. Those are the states that were stable in r²SCAN or might become so, and the hybrid hasn't tested any other charge. The valence-band top is the perfect cell's highest level, moved by r²SCAN's step from its k-point to the true top, and the gap of 3.7 eV is HSE06's by our DFT code. These values leave out spin–orbit coupling, which narrows the ground state's gap by 0.24 eV.", "The study in r²SCAN has these doubts. A separate search, for the crystal's doping limits, found this defect lower, with a formation energy at the valence-band top of 0.50 eV at a charge of +3. So which charges are stable isn't settled, nor is any level or energy that this undercuts. The hybrid ran only on its structures, so a level beside a charge of +3 isn't settled here either.", "As the Fermi level rises through the gap, the defect's charge seems to go from +2 to +1, then 0. (+2/+1) lies 3.17 eV above the valence-band top and 0.55 eV below the conduction-band bottom. (+1/0) isn't settled: at a charge of 0, a further electron may well be held like the one before it, but this method can't show by how much. It isn't known whether the defect can turn negative.", "Counting from the valence-band top, the study from r²SCAN+rVV10's energies, in the same gap, has (+2/+1) at 2.96 eV; (+1/0) not settled.", "At a charge of +2, it has 4 Th at 2.84 Å and 4 N at 2.93 to 2.96 Å, where N had 4 Th at 2.35 Å and 4 N at 2.90 Å. At a charge of +1, with one unpaired electron and 74% of the atoms' spin on two Th, it has 4 Th at 2.87 Å and 4 N at 2.87 to 3.07 Å, where N had 4 Th at 2.35 Å and 4 N at 2.90 Å, and one Th atom has moved 0.8 Å away from the defect's site.", "The study in r²SCAN traps an electron 0.75 eV from the conduction-band bottom, at a charge of +1. Methods can differ by half an eV or more on such a carrier, even on one structure.", "Much of the conduction-band bottom lies on Th, whose 5f levels r²SCAN+rVV10 misplaces, so the defect's levels are less sure than usual.", "HSE06 often makes so wide a gap too narrow, by a few tenths of an eV or, in the widest, by over 2 eV, so levels may lie further from one edge or both than is given, and one just inside the true gap may be missed."]}, "run_times": {"this_property": ["Our DFT code, r²SCAN single point, 2 runs (6 atoms): 3 s (64 k-points) and 8 s (256 k-points) on 4 vCPUs (Intel Xeon).", "Our DFT code, r²SCAN single point with band energies, 3 runs (6 atoms): from 4 s (64 k-points, bands at 10 k-points) to 9 s (64 k-points, bands at 55 k-points) on 4 vCPUs (Intel Xeon), summing to 18 s.", "Our DFT code, HSE06 single point with band energies (6 atoms, 36 k-points, bands at 2 k-points): 18 s on 16 vCPUs (Intel Xeon).", "Our DFT code, r²SCAN DFPT Γ-point phonons, permittivity and Born charges with their ground state (6 atoms, 64 k-points, 64-point k-mesh for the field's response in a reduced basis): 2.0 min on 4 vCPUs (Intel Xeon).", "pydefect, finite-size charge corrections, 14 runs: 2 to 3 s each on 4 vCPUs (AMD EPYC), summing to 35 s.", "Its runs, timed or not, include those on the perfect crystal, and the semilocal search for the defect's structures."]}}